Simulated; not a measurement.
{"formula": "Cs2BaPbBr6", "space_group": "P2_1/c", "property": "electric field gradients and quadrupole couplings", "method": {"name": "r²SCAN+rVV10", "program": "dft", "known_error": "In our tests on 74 crystals, 83 quadrupole couplings of various elements lay typically 10% from the measured ones, and within 25% four times in five, though small ones can be far off."}, "notes": ["The gradients are for atoms at rest. Vzz is the tensor's principal value of largest size. A coupling is the size of eQVzz/h, for the isotope's tabulated quadrupole moment Q (Stone, IAEA, INDC(NDS)-0833, 2021). A site's number counts its element's sites in the structure's order.", "Spin–orbit coupling is left out, which can move the gradients at and beside Pb. In our tests it moved some heavy elements' by next to nothing, and Bi's in Bi₂Se₃ by over half.", "We haven't compared a gradient at Pb with measurement, so the known error doesn't cover it.", "The remaining notes are on the crystal's structure and ground state.", "Without spin–orbit coupling, the gap in r²SCAN+rVV10 of a halide of Tl or Pb is typically about 10% too narrow.", "With spin–orbit coupling a gap in r²SCAN+rVV10 is usually too narrow, so it needn't be nearer the real one than the gap without."], "values": {"sites": {"Cs": {"Vzz_1e21_V_per_m2": -2.53, "asymmetry": 0.39, "isotope": "133Cs", "quadrupole_coupling_size_MHz": 0.21, "highest_NQR_line_MHz": 0.044}, "Ba": {"Vzz_1e21_V_per_m2": 2.04, "asymmetry": 0.64, "isotope": "137Ba", "quadrupole_coupling_size_MHz": 11.7, "highest_NQR_line_MHz": 6.22}, "Pb": {"Vzz_1e21_V_per_m2": 2.75, "asymmetry": 0.57}, "Br1": {"Vzz_1e21_V_per_m2": 11.4, "asymmetry": 0.26, "Vzz_axis": "towards a neighbouring Pb", "isotope": "79Br", "quadrupole_coupling_size_MHz": 85.3, "highest_NQR_line_MHz": 43.1}, "Br2": {"Vzz_1e21_V_per_m2": 11.0, "asymmetry": 0.12, "Vzz_axis": "towards a neighbouring Pb", "isotope": "79Br", "quadrupole_coupling_size_MHz": 81.9, "highest_NQR_line_MHz": 41.0}, "Br3": {"Vzz_1e21_V_per_m2": 11.5, "asymmetry": 0.19, "Vzz_axis": "towards a neighbouring Pb", "isotope": "79Br", "quadrupole_coupling_size_MHz": 85.7, "highest_NQR_line_MHz": 43.1}}}, "structure": {"cell": {"a": 7.945, "b": 8.725, "c": 14.281, "beta": 123.27}, "sites": [["Cs", "4e", 0.2832, 0.0835, 0.7509], ["Ba", "2a", 0, 0, 0], ["Pb", "2d", 0.5, 0, 0.5], ["Br", "4e", 0.1658, 0.0183, 0.2573], ["Br", "4e", 0.2317, 0.6839, 0.0456], ["Br", "4e", 0.3746, 0.198, 0.0474]], "relaxed_in": "r²SCAN+rVV10", "starting_structure": "a calculated one from the Alexandria database"}, "ground_state": {"method": "r²SCAN+rVV10", "program": "dft", "energy_above_hull_meV_per_atom": 47, "magnetic_order": "none"}, "notes_on_the_results": {"notes": ["By Löwdin's projections, Br1's p orbital along the axis of Vzz holds 1.73 electrons, and the two across it 1.85 each on average; Br2's p orbital along the axis of Vzz holds 1.73 electrons, and the two across it 1.85 each on average; Br3's p orbital along the axis of Vzz holds 1.73 electrons, and the two across it 1.86 each on average. These counts move charge from anions to cations, so they compare only between sites with like neighbours, and to about 0.03 electron. In our tests an imbalance of under 0.2 electron followed the gradient poorly."]}, "run_times": {"this_property": ["r²SCAN+rVV10 single point with electric field gradients (20 atoms, 60 k-points): 19 s on 16 vCPUs (Intel Xeon).", "r²SCAN+rVV10 single point (20 atoms, 60 k-points): 13 s on 16 vCPUs (AMD EPYC).", "Together these used 8.5 vCPU-minutes."]}}